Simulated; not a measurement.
{"material": "amorphous Si₀.₇Nb₀.₃O₂.₁₅ on 4H-SiC", "family": "amorphous insulators on GaN and silicon carbide", "design": {"channel": "4H-SiC", "host": "Si", "guest": "Nb", "share": 0.3, "nitrogen": 0}, "what": "one cell of amorphous Si₀.₇Nb₀.₃O₂.₁₅", "formula": "Nb10O73Si24", "method": "Quenched from the melt with the learned potential PET-MAD, which also gave the vibrations, and relaxed with its cell in r²SCAN (our DFT code). The gap with vibrations is from one snapshot, so its difference from the gap at rest is noisy. A gap is at Γ. It passes over one filled level for every 20 anions, and up to as many empty ones that are spread over fewer than ten atoms. The optical permittivity is from r²SCAN in VASP.", "check_against_measurements": {"summary": "Barriers for holes were compared with 18 photoemission values from three groups, mostly of simple oxides on GaN. A change of insulator within one group's values was 0.63 eV off, against 1.03 eV for predicting no change, but among the metal oxides alone it was hardly better than predicting no change. Barriers for electrons failed the same check (1.6 eV off, no better than no change), and oxynitrides, the interface's own dipole and the other properties are unchecked.", "properties": {"barrier for holes": {"bar": "missed, with an error in a change of 0.63 eV, where 0.5 was allowed and predicting no change gives 1.03", "least_change_taken_as_resolved": "0.65 eV"}}, "failed": {"barrier for electrons": "an error in a change of 1.63 eV, against a bar of 0.50 and 1.60 for predicting no change"}}, "known_limit": "Against 12 measured cases on GaN and SiC, ten of this method's conduction edges were within about 0.8 eV, as often high as low. MgO's was about 3 eV too low, and that of an oxide of Al and Ti 1.5 eV too high. So a change in the barrier for electrons between insulators was no better than predicting none.", "caveats": ["By our own rule, a cell is partly crystallised if its cations' strongest Bragg peak is over half a perfect crystal's. Glassy ones have 0.15 to 0.4 of it, and some lie between.", "The hybrid's gaps of these glasses can miss those of real films by about 2 eV either way. Silica's is 9.9 eV against a measured 8.9 (Afanas'ev and Stesmans, 2000), and MgO's barriers on GaN are 2.3 eV for holes and 0.1 for electrons, against a measured 1.2 and 2.8 (Supardan and colleagues, 2019)."], "quench_ps": 13.8, "partly_crystallised": false, "density_g_cm3": 2.444, "optical_permittivity_zz": 2.432, "gap_ev": {"r2scan": 4.303, "hse06": 5.434, "dielectric_dependent_pbe0": 7.784, "dielectric_dependent_pbe0_with_vibrations": 7.596}, "cations": {"Nb": {"anions_around": 5.2, "median_bond_angstrom": 1.927}, "Si": {"anions_around": 4.0, "median_bond_angstrom": 1.621}}, "largest_force_left_ev_angstrom": 0.027, "structure_from_learned_potential": {"lattice_angstrom": [[12.267, 0.0, 0.0], [0.0, 12.267, 0.0], [0.0, 0.0, 12.267]], "sites_fractional": [["Nb", 0.8094, 0.9375, 0.7471], ["O", 0.3433, 0.5585, 0.9832], ["O", 0.3684, 0.9047, 0.128], ["Nb", 0.4443, 0.246, 0.3773], ["O", 0.3318, 0.9684, 0.7453], ["O", 0.3646, 0.3791, 0.8674], ["O", 0.904, 0.0491, 0.7829], ["O", 0.9561, 0.0754, 0.0758], ["O", 0.855, 0.2551, 0.0024], ["O", 0.749, 0.5329, 0.902], ["O", 0.9171, 0.6153, 0.8017], ["O", 0.1892, 0.0799, 0.5743], ["O", 0.1057, 0.473, 0.1425], ["O", 0.6212, 0.5667, 0.4496], ["Si", 0.0247, 0.1056, 0.7842], ["Nb", 0.227, 0.9045, 0.2034], ["O", 0.3018, 0.9012, 0.53], ["O", 0.5673, 0.1545, 0.3576], ["Nb", 0.798, 0.8795, 0.4648], ["Si", 0.5725, 0.477, 0.0839], ["O", 0.223, 0.2973, 0.7256], ["Nb", 0.6849, 0.5812, 0.5921], ["Si", 0.9709, 0.1909, 0.0124], ["O", 0.3568, 0.1735, 0.2719], ["O", 0.5207, 0.0605, 0.762], ["O", 0.6765, 0.7621, 0.5245], ["O", 0.6926, 0.6759, 0.7271], ["Si", 0.0374, 0.5354, 0.048], ["O", 0.1233, 0.6026, 0.7376], ["O", 0.0839, 0.4938, 0.9306], ["O", 0.4245, 0.7639, 0.9741], ["O", 0.6855, 0.9332, 0.8473], ["Si", 0.3446, 0.2868, 0.7765], ["Si", 0.5633, 0.0404, 0.4247], ["O", 0.5305, 0.8888, 0.6297], ["Si", 0.4843, 0.4082, 0.6181], ["O", 0.9045, 0.8987, 0.1895], ["O", 0.1748, 0.8181, 0.09], ["O", 0.8605, 0.8833, 0.5994], ["Si", 0.2265, 0.1619, 0.2579], ["Nb", 0.2149, 0.9505, 0.654], ["O", 0.4404, 0.303, 0.6861], ["Nb", 0.0138, 0.5018, 0.7915], ["Si", 0.574, 0.0119, 0.6531], ["Si", 0.1097, 0.2974, 0.6562], ["Si", 0.3779, 0.8785, 0.4251], ["O", 0.4654, 0.4019, 0.0596], ["Si", 0.5475, 0.7822, 0.5545], ["O", 0.0298, 0.1998, 0.6937], ["O", 0.2038, 0.0563, 0.18], ["Si", 0.149, 0.3489, 0.12], ["Si", 0.9558, 0.8897, 0.31], ["Si", 0.4451, 0.8869, 0.0218], ["O", 0.4509, 0.9819, 0.3855], ["Si", 0.4057, 0.0473, 0.8237], ["O", 0.9946, 0.8745, 0.9952], ["O", 0.8172, 0.5396, 0.5842], ["O", 0.3331, 0.2166, 0.4832], ["O", 0.4622, 0.3649, 0.2921], ["O", 0.5051, 0.6786, 0.6251], ["O", 0.1357, 0.2812, 0.5281], ["O", 0.7043, 0.0103, 0.6525], ["O", 0.7901, 0.9514, 0.0251], ["O", 0.6037, 0.4581, 0.6503], ["O", 0.1824, 0.2816, 0.2272], ["O", 0.1134, 0.0126, 0.7608], ["O", 0.1507, 0.7592, 0.8836], ["O", 0.3109, 0.6961, 0.7332], ["O", 0.5522, 0.5914, 0.0194], ["Si", 0.9131, 0.9503, 0.0699], ["O", 0.0512, 0.2771, 0.0708], ["O", 0.1698, 0.1312, 0.3724], ["O", 0.0865, 0.8884, 0.2912], ["O", 0.7007, 0.3652, 0.3543], ["O", 0.8591, 0.8118, 0.8085], ["O", 0.6773, 0.4042, 0.0467], ["O", 0.5764, 0.9025, 0.0391], ["O", 0.5404, 0.0841, 0.5481], ["O", 0.3956, 0.5054, 0.6493], ["O", 0.6696, 0.9621, 0.4175], ["O", 0.478, 0.6134, 0.8249], ["O", 0.0458, 0.4101, 0.6723], ["O", 0.8855, 0.788, 0.3718], ["O", 0.0367, 0.6666, 0.0475], ["O", 0.1472, 0.813, 0.6759], ["Nb", 0.8174, 0.4077, 0.9782], ["Si", 0.0872, 0.7792, 0.9979], ["O", 0.7163, 0.7565, 0.9647], ["O", 0.8998, 0.98, 0.3933], ["O", 0.9009, 0.402, 0.8479], ["O", 0.4959, 0.3715, 0.4894], ["Si", 0.4484, 0.636, 0.9517], ["O", 0.5919, 0.514, 0.2085], ["Si", 0.4175, 0.6223, 0.7083], ["Si", 0.1817, 0.716, 0.7599], ["Si", 0.3554, 0.425, 0.9901], ["Nb", 0.7763, 0.6714, 0.8481], ["O", 0.3524, 0.1668, 0.8328], ["O", 0.9112, 0.4927, 0.0626], ["O", 0.4111, 0.9832, 0.937], ["O", 0.0347, 0.1632, 0.9009], ["Nb", 0.5919, 0.4511, 0.3513], ["O", 0.2547, 0.361, 0.0439], ["O", 0.2997, 0.8443, 0.3243], ["Si", 0.207, 0.1778, 0.4892], ["Si", 0.689, 0.886, 0.9717], ["O", 0.4675, 0.7849, 0.4498]]}, "structure_after_r2scan": {"lattice_angstrom": [[12.194, -0.03, 0.566], [-0.03, 12.23, -0.086], [0.566, -0.086, 12.652]], "sites_fractional": [["Nb", 0.8266, 0.9216, 0.7365], ["O", 0.3344, 0.5589, 0.9755], ["O", 0.3689, 0.909, 0.1215], ["Nb", 0.4441, 0.2443, 0.3757], ["O", 0.3443, 0.9799, 0.7331], ["O", 0.3743, 0.378, 0.8665], ["O", 0.9201, 0.0357, 0.7638], ["O", 0.9286, 0.074, 0.0812], ["O", 0.8428, 0.2641, 0.0231], ["O", 0.7454, 0.5281, 0.8995], ["O", 0.9107, 0.5962, 0.7731], ["O", 0.1751, 0.067, 0.57], ["O", 0.0856, 0.4641, 0.1428], ["O", 0.6065, 0.5749, 0.4388], ["Si", 0.0271, 0.1081, 0.7904], ["Nb", 0.2307, 0.9065, 0.2111], ["O", 0.3029, 0.8951, 0.5343], ["O", 0.5746, 0.1596, 0.3624], ["Nb", 0.7993, 0.8869, 0.4769], ["Si", 0.5506, 0.4855, 0.0841], ["O", 0.2356, 0.2896, 0.7359], ["Nb", 0.6875, 0.5845, 0.5643], ["Si", 0.9528, 0.1895, 0.0232], ["O", 0.3573, 0.1761, 0.2743], ["O", 0.5396, 0.0484, 0.7604], ["O", 0.6773, 0.7616, 0.5167], ["O", 0.7004, 0.6597, 0.708], ["Si", 0.0278, 0.5361, 0.0563], ["O", 0.127, 0.6129, 0.7583], ["O", 0.0779, 0.5022, 0.9377], ["O", 0.419, 0.7644, 0.9666], ["O", 0.7087, 0.942, 0.848], ["Si", 0.3572, 0.285, 0.7783], ["Si", 0.5736, 0.0473, 0.4312], ["O", 0.5256, 0.8911, 0.6156], ["Si", 0.4876, 0.409, 0.6098], ["O", 0.901, 0.9052, 0.2014], ["O", 0.1772, 0.8199, 0.1022], ["O", 0.8776, 0.8626, 0.5947], ["Si", 0.2266, 0.1679, 0.2623], ["Nb", 0.2222, 0.9549, 0.6605], ["O", 0.4513, 0.3029, 0.6811], ["Nb", 0.0203, 0.5026, 0.8005], ["Si", 0.5867, 0.0042, 0.6452], ["Si", 0.1279, 0.2968, 0.67], ["Si", 0.3833, 0.8814, 0.4266], ["O", 0.446, 0.4074, 0.0607], ["Si", 0.5446, 0.7813, 0.5447], ["O", 0.0369, 0.2079, 0.7096], ["O", 0.2055, 0.0571, 0.1929], ["Si", 0.1364, 0.3415, 0.1186], ["Si", 0.9525, 0.8916, 0.313], ["Si", 0.4417, 0.8878, 0.0101], ["O", 0.4602, 0.9882, 0.4022], ["Si", 0.4158, 0.0447, 0.8177], ["O", 0.9989, 0.8732, 0.0107], ["O", 0.819, 0.546, 0.5282], ["O", 0.3395, 0.1925, 0.4843], ["O", 0.4449, 0.3682, 0.298], ["O", 0.5061, 0.681, 0.6217], ["O", 0.1547, 0.2801, 0.5445], ["O", 0.7173, 0.9777, 0.635], ["O", 0.7864, 0.9213, 0.0358], ["O", 0.6097, 0.4569, 0.6248], ["O", 0.18, 0.2798, 0.2187], ["O", 0.1325, 0.0304, 0.7744], ["O", 0.1606, 0.7626, 0.9028], ["O", 0.318, 0.7012, 0.7434], ["O", 0.5398, 0.5931, 0.0117], ["Si", 0.9038, 0.9439, 0.0806], ["O", 0.0435, 0.2622, 0.0776], ["O", 0.1656, 0.1464, 0.379], ["O", 0.085, 0.8858, 0.2941], ["O", 0.6798, 0.3823, 0.32], ["O", 0.866, 0.7981, 0.8], ["O", 0.6614, 0.4141, 0.0544], ["O", 0.5717, 0.9056, 0.0223], ["O", 0.562, 0.0904, 0.5545], ["O", 0.3989, 0.5052, 0.6551], ["O", 0.6771, 0.9652, 0.4178], ["O", 0.4822, 0.6134, 0.8195], ["O", 0.0713, 0.4146, 0.686], ["O", 0.878, 0.7925, 0.3744], ["O", 0.0372, 0.6676, 0.0662], ["O", 0.1541, 0.8215, 0.7024], ["Nb", 0.8089, 0.4129, 0.9877], ["Si", 0.0927, 0.7802, 0.0177], ["O", 0.7008, 0.7505, 0.9377], ["O", 0.9043, 0.9837, 0.4021], ["O", 0.9086, 0.4002, 0.8649], ["O", 0.4863, 0.3741, 0.4841], ["Si", 0.4431, 0.6361, 0.9443], ["O", 0.5538, 0.531, 0.2043], ["Si", 0.422, 0.6228, 0.7111], ["Si", 0.1888, 0.7241, 0.7795], ["Si", 0.3471, 0.4256, 0.9856], ["Nb", 0.7706, 0.6576, 0.8278], ["O", 0.3701, 0.1673, 0.8332], ["O", 0.8963, 0.5016, 0.0678], ["O", 0.406, 0.9774, 0.9256], ["O", 0.0071, 0.1595, 0.9066], ["Nb", 0.5688, 0.4659, 0.3401], ["O", 0.2397, 0.3599, 0.0323], ["O", 0.3085, 0.8623, 0.3275], ["Si", 0.2076, 0.1687, 0.4941], ["Si", 0.692, 0.8808, 0.9624], ["O", 0.4696, 0.7832, 0.4453]]}, "run_times": ["r²SCAN and HSE06 on the channel's crystal in our DFT code (8 atoms): 8 s on 16 vCPUs (Intel Xeon).", "melt, quench and vibrations of the glass with PET-MAD, 6 runs (107 atoms): 1,964 to 2,079 s each on 4 vCPUs (AMD EPYC).", "r²SCAN relaxation of the glass in our DFT code, 6 runs (107 atoms): 195 to 845 s each on 16 vCPUs (AMD EPYC).", "levels of the glass in our DFT code, once with HSE06 and twice with dielectric-dependent PBE0, 6 runs (107 atoms): 280 to 565 s each on 16 vCPUs (AMD EPYC, Intel Xeon).", "melt and quench of the insulator on the channel with PET-MAD, 10 runs (284 atoms): 806 to 1,575 s each on 16 vCPUs (AMD EPYC, Intel Xeon).", "r²SCAN relaxation of the stack in our DFT code, 10 runs (380 atoms): 199 to 353 s each on 16 vCPUs (AMD EPYC, Intel Xeon)."]}